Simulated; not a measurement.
{"title": "GeH₃SiH₃(g) + H* → GeH₃* + SiH₄(g), at a surface Ge atom on H-covered Ge(110)", "sort": "exchange with a surface group", "process": "epitaxy on Ge from the vapour, or its doping, pretreatment or contamination", "equation": "GeH₃SiH₃(g) + H* → GeH₃* + SiH₄(g)", "surface": "H-covered Ge(110): unreconstructed. Each dangling bond bears H. The site is a surface Ge atom. In the equation, * marks a group on the surface.", "molecules": ["germylsilane"], "series": [{"series": "exchange with a surface group, as the reaction changes (crystal: Ge; face: (110); cover of the other sites: H; at a surface Ge atom)", "what_changes": "the reaction", "here": "GeH₃SiH₃(g) + H* → GeH₃* + SiH₄(g)"}, {"series": "exchange with a surface group, as the crystal changes (reaction: GeH₃SiH₃(g) + H* → GeH₃* + SiH₄(g); face: (110); cover of the other sites: H)", "what_changes": "the crystal", "here": "Ge, at a surface Ge atom"}, {"series": "exchange with a surface group, as the face changes (reaction: GeH₃SiH₃(g) + H* → GeH₃* + SiH₄(g); crystal: Ge; cover of the other sites: H; at a surface Ge atom)", "what_changes": "the face", "here": "(110)"}], "method": {"slab": "The slab has 5 atomic layers, and was built at the bulk's r²SCAN+rVV10 lattice constants. Its lowest layer is held, as is the underside's ending of H. The top's reconstruction and cover were chosen, and weren't tested against others. For this record DFT relaxed all but the 24 held atoms of the slab's 84 (Ge₆₀H₂₄), in a periodic cell of 12.00 by 11.31 Å at 90° (1.36 nm²) that is 30 Å high.", "dft": "Plane-wave PAW DFT in our DFT code, with a cutoff of 510 eV (around which the plane waves fade out), a 2×2 mesh of k-points shifted from Γ by 0.5 and 0.5 of a step, Gaussian smearing of 0.02 eV and a dipole correction. Each gas is one molecule in a box, at the same cutoff. Structures were converged on r²SCAN+rVV10's own forces, to 0.03 eV/Å unless a doubt says otherwise, by our optimiser, in which a learned potential only chooses the next point. Each energy is then a single point with a search for lower electronic states, magnetic ones included. The values in HSE06-D3(BJ), rev-vdW-DF2, RPBE and ωB97M-V are such single points on r²SCAN+rVV10's structures, and not those methods' own minima or saddles. RPBE has no dispersion term, so can put a state that dispersion binds, as it does a large adsorbed molecule, far too high.", "search": "Paths were searched with the potential PET-MAD (PET-MAD-S 1.6, learned from r²SCAN without spin), with D3(BJ) added. From 2 choices of reacting atoms it relaxed 112 poses with the bonds half made, tried to climb from 19 of them to saddles, and drove the bonds from 26 other starts, and found 2 paths, repeats included. The choices were of these sorts: the two bonds swap partners; the molecule's Ge atom gives one of its own H atoms to the leaving group, and takes the surface's. 2 of the lowest paths were then tried in DFT. The record gives one that runs downhill from the gas if there is one, and otherwise the lowest, preferring those without side reactions. Each saddle has a negative curvature in DFT, and was followed down on both sides. A lower path, or another reaction altogether, may exist. Any barrier between the gas and the path's start wasn't searched for in DFT.", "clusters": "A value “on a cluster” is the slab's in ωB97M-V, plus the named method's less ωB97M-V's on H16Ge5Si, which is cut from each structure around the reacting atoms, with H on its 7 cut bonds. A gas is its own cluster. Those runs are our DFT code's, all-electron and scalar-relativistic, with the functionals in x2c-TZVPPall with added diffuse functions, and with no counterpoise correction. CCSD(T) is on restricted Hartree–Fock orbitals, with a frozen core and frozen natural orbitals, in x2c-TZVPPall, and MP2 adds the step to x2c-QZVPPall with diffuse functions, without extrapolating. Whatever the cluster leaves out, such as most of a molecule's binding by dispersion, stays the hybrid's. As a test of the cut, the change from r²SCAN+rVV10 to ωB97M-V in the barrier differs by 0.01 eV between cluster and slab, or 0% of that value.", "zero_point_terms": "They are harmonic, from the vibrations of 15 atoms at and around the reacting bonds, with all the others held. Each is for r²SCAN+rVV10's own states, and needn't suit a method whose value is between others.", "warnings": "The optimiser's points go through the program's interface for dynamics, which can warn of a trajectory's energy whenever the search jumps to an unrelated structure. A real change of electronic state at a given structure shows against its single point, and is then listed as a doubt."}, "known_errors": ["This sort of step hasn't been checked against measurements. Where 17 of our saddles' energies from the gas were set against experiments, mostly for small molecules on silicon and metals, r²SCAN+rVV10 was off by 0.38 eV on average (70% of their mean size), and too low in 16. On the same structures the error was 0.30 eV (55%) in rev-vdW-DF2, 0.28 eV (51%) in RPBE.", "In 94 random steps of this kind, a second search with two to four times the tries found a path more than 0.1 eV lower, or one with no barrier, in 6, where barriers averaged 1.0 eV. Six slower ones hadn't ended, and neither search can find a mechanism that wasn't among its routes.", "On our structures, mostly of non-metals, VASP's single points repeated 133 of r²SCAN+rVV10's barriers to 0.008 eV on average (1% of their mean size), and 159 reaction energies to 0.012 eV (1%). A finer k-mesh moved such values by under 0.01 eV on average (under 1%), and by 0.17 eV at most.", "Energies are electronic ones, extrapolated to no smearing, with no zero-point, thermal or entropy terms and no spin–orbit coupling. They hold for this slab and coverage, and the slab's size wasn't varied for this case."], "reacting_bonds": {"site_and_mechanism": "the molecule's Ge atom gives one of its own H atoms to the leaving group, and takes the surface's", "bonds_to_form": ["Ge85–Ge8", "Ge85–H83", "H90–Si86"], "bonds_to_break": ["Ge85–Si86", "Ge85–H90", "Ge8–H83"]}, "outcome": "Two saddles were found on the path.", "values": [{"quantity": "barrier", "definition": "The energy of saddle 1 less that of the path's start. It's the path's largest rise from a minimum to a later saddle.", "eV": {"r²SCAN+rVV10": 1.46, "CCSD(T) on a cluster": 1.59, "HSE06-D3(BJ)": 1.5, "rev-vdW-DF2": 1.36, "RPBE": 1.41, "ωB97M-V": 1.55}, "agreement": "The slab's 4 methods with dispersion span 0.19 eV, or 13% of r²SCAN+rVV10's value.", "zero_point_term_to_add_eV": {"r²SCAN+rVV10": -0.06}}, {"quantity": "saddle's energy from the gas", "definition": "The energy of saddle 1 less that of the reactants apart. It's negative where the saddle lies below the gas's level.", "eV": {"r²SCAN+rVV10": 1.22, "CCSD(T) on a cluster": 1.28, "HSE06-D3(BJ)": 1.14, "rev-vdW-DF2": 1.12, "RPBE": 1.58, "ωB97M-V": 1.24}, "agreement": "The slab's 4 methods with dispersion agree on the sign, and span 0.12 eV, or 10% of r²SCAN+rVV10's value. RPBE, without dispersion, has the same sign as r²SCAN+rVV10.", "zero_point_term_to_add_eV": {"r²SCAN+rVV10": -0.04}}, {"quantity": "reverse barrier", "definition": "The energy of saddle 1 less that of the path's end. It's the largest such rise on the way back from the path's end.", "eV": {"r²SCAN+rVV10": 1.72, "CCSD(T) on a cluster": 1.89, "HSE06-D3(BJ)": 1.82, "rev-vdW-DF2": 1.65, "RPBE": 1.57, "ωB97M-V": 1.83}, "agreement": "The slab's 4 methods with dispersion span 0.18 eV, or 10% of r²SCAN+rVV10's value.", "zero_point_term_to_add_eV": {"r²SCAN+rVV10": -0.06}}, {"quantity": "largest rise", "definition": "Each method's own largest rise from one state to a later one, between the reactants and the products, among the states that it calculated. In r²SCAN+rVV10 it's from the path's start to saddle 1.", "eV": {"r²SCAN+rVV10": 1.46, "CCSD(T) on a cluster": 1.59, "HSE06-D3(BJ)": 1.5, "rev-vdW-DF2": 1.36, "RPBE": 1.58, "ωB97M-V": 1.55}, "agreement": "The slab's 4 methods with dispersion span 0.19 eV, or 13% of r²SCAN+rVV10's value.", "zero_point_term_to_add_eV": {"r²SCAN+rVV10": -0.06}}, {"quantity": "adsorption energy", "definition": "The energy of the path's start less that of the reactants apart. It's negative where the gas binds, before it reacts. Only places near the reacting sites were searched.", "eV": {"r²SCAN+rVV10": -0.24, "CCSD(T) on a cluster": -0.31, "HSE06-D3(BJ)": -0.36, "rev-vdW-DF2": -0.23, "RPBE": 0.17, "ωB97M-V": -0.31}, "agreement": "The slab's 4 methods with dispersion agree on the sign, and span 0.13 eV, or 54% of r²SCAN+rVV10's value. RPBE, without dispersion, has the opposite sign to r²SCAN+rVV10.", "zero_point_term_to_add_eV": {"r²SCAN+rVV10": 0.02}}, {"quantity": "reaction energy", "definition": "The energy of the products apart less that of the reactants apart. It's negative where the step releases energy. The surface after was relaxed from this path's end, and may not be in its lowest form.", "eV": {"r²SCAN+rVV10": -0.36, "CCSD(T) on a cluster": -0.43, "HSE06-D3(BJ)": -0.46, "rev-vdW-DF2": -0.37, "RPBE": -0.07, "ωB97M-V": -0.41}, "agreement": "The slab's 4 methods with dispersion agree on the sign, and span 0.10 eV, or 28% of r²SCAN+rVV10's value. RPBE, without dispersion, has the same sign as r²SCAN+rVV10.", "zero_point_term_to_add_eV": {"r²SCAN+rVV10": -0.01}}, {"quantity": "reaction energy before anything leaves", "definition": "The energy of the path's end less that of the reactants apart.", "eV": {"r²SCAN+rVV10": -0.5, "CCSD(T) on a cluster": -0.62, "HSE06-D3(BJ)": -0.68, "rev-vdW-DF2": -0.52, "RPBE": 0.01, "ωB97M-V": -0.59}, "agreement": "The slab's 4 methods with dispersion agree on the sign, and span 0.18 eV, or 36% of r²SCAN+rVV10's value.", "zero_point_term_to_add_eV": {"r²SCAN+rVV10": 0.02}}, {"quantity": "desorption energy of what leaves", "definition": "The energy of the products apart less that of the path's end. It includes the surface's relaxation afterwards, and no barrier to it was searched for.", "eV": {"r²SCAN+rVV10": 0.14, "CCSD(T) on a cluster": 0.18, "HSE06-D3(BJ)": 0.22, "rev-vdW-DF2": 0.15, "RPBE": -0.08, "ωB97M-V": 0.18}, "agreement": "The slab's 4 methods with dispersion agree on the sign, and span 0.08 eV, or 57% of r²SCAN+rVV10's value. RPBE, without dispersion, has the opposite sign to r²SCAN+rVV10.", "zero_point_term_to_add_eV": {"r²SCAN+rVV10": -0.03}}], "rate_constants": {"about": "log₁₀ of rates in s⁻¹ over one saddle at one site, by harmonic transition-state theory. Each takes its method's energies, and r²SCAN+rVV10's quantum vibrations of the atoms that the zero-point terms cover, with those under 50 cm⁻¹ raised to that. The spread is that of the methods with dispersion. It isn't the whole error, since tunnelling, other paths, anharmonic motion and the other atoms' entropy are left out. None is given where a barrier is too low for the theory, or from a molecule that the method binds by under 3kT. They haven't been checked against measurements, and aren't rates of growth or etching.", "tables": [{"of": "From the gas over saddle 1. It's for a free site and an ideal gas at 1 Torr, and holds while adsorbed molecules mostly desorb again. None is given where they would mostly fill the site.", "rates": [{"celsius": 300, "log10_per_second": {"r²SCAN+rVV10": -8.4, "CCSD(T) on a cluster": -8.9, "HSE06-D3(BJ)": -7.7, "rev-vdW-DF2": -7.5, "RPBE": -11.6, "ωB97M-V": -8.6}, "spread_in_decades": 1.4}, {"celsius": 400, "log10_per_second": {"r²SCAN+rVV10": -6.7, "CCSD(T) on a cluster": -7.1, "HSE06-D3(BJ)": -6.1, "rev-vdW-DF2": -6.0, "RPBE": -9.4, "ωB97M-V": -6.9}, "spread_in_decades": 1.1}, {"celsius": 500, "log10_per_second": {"r²SCAN+rVV10": -5.4, "CCSD(T) on a cluster": -5.8, "HSE06-D3(BJ)": -4.9, "rev-vdW-DF2": -4.8, "RPBE": -7.8, "ωB97M-V": -5.6}, "spread_in_decades": 1.0}]}, {"of": "From the path's start over saddle 1. The molecule can desorb instead, so this doesn't rank gases by how readily they react.", "rates": [{"celsius": 300, "log10_per_second": {"r²SCAN+rVV10": 0.4, "CCSD(T) on a cluster": -0.7, "HSE06-D3(BJ)": 0.0, "rev-vdW-DF2": 1.3, "RPBE": null, "ωB97M-V": -0.4}, "spread_in_decades": 2.0}, {"celsius": 400, "log10_per_second": {"r²SCAN+rVV10": 2.2, "CCSD(T) on a cluster": 1.3, "HSE06-D3(BJ)": 1.9, "rev-vdW-DF2": 3.0, "RPBE": null, "ωB97M-V": 1.5}, "spread_in_decades": 1.7}, {"celsius": 500, "log10_per_second": {"r²SCAN+rVV10": 3.6, "CCSD(T) on a cluster": 2.8, "HSE06-D3(BJ)": 3.3, "rev-vdW-DF2": 4.3, "RPBE": null, "ωB97M-V": 3.0}, "spread_in_decades": 1.5}]}, {"of": "Backwards from the path's end over saddle 1. The molecule can desorb instead, so this doesn't rank gases by how readily they react.", "rates": [{"celsius": 300, "log10_per_second": {"r²SCAN+rVV10": null, "CCSD(T) on a cluster": -4.6, "HSE06-D3(BJ)": -4.0, "rev-vdW-DF2": null, "RPBE": null, "ωB97M-V": -4.1}}, {"celsius": 400, "log10_per_second": {"r²SCAN+rVV10": null, "CCSD(T) on a cluster": null, "HSE06-D3(BJ)": -1.7, "rev-vdW-DF2": null, "RPBE": null, "ωB97M-V": null}}]}]}, "notes": ["Where two minima follow each other on the path, the saddle between them wasn't located. They can differ in conformation or in bonding."], "states": {"about": "All of these are r²SCAN+rVV10's, unless a key names another method. An atom's number is its place in the cell, and a bonded neighbour is any atom within about 1.3 times the sum of the covalent radii, which at a saddle can be a mere contact. Energies count from the surface before the step, with any arriving gas far away. An imaginary wavenumber is from DFT's curvature along a direction that the optimiser's model gave, so its size is a lower limit. Stiff vibrations are the harmonic ones above 1300 cm⁻¹, of the atoms around the reacting bonds alone. Bader's charges are left out where their basins were doubtful, and on a slab with covalent bonds between like atoms, where their signs can mislead. Löwdin's are on another scale, and are too positive by the electrons that their orbitals miss, as their mean shows. A slab's gap and edges are those of the whole thin slab at its k-points, surface states and underside included, so they aren't the material's own. Those points omit Γ, so they can overstate even the slab's gap, and serve only to compare states. Where a molecule has no bound empty level, its LUMO is a state of its box. The dipole is the whole cell's, and is positive where its positive end is on top.", "in_order": [{"state": "the surface before the step", "is": "a minimum", "lengths_Å": {"Ge8–H83": 1.54}, "stiff_vibrations_per_cm": [2039, 2040, 2044], "bonded_neighbours_Å": {"Ge8": "H83 1.54, Ge5 2.43, Ge4 2.43, Ge20 2.44", "H83": "Ge8 1.54"}, "loewdin_charges_e": {"Ge8": 0.09, "H83": -0.02, "mean of all atoms": 0.03}, "gap_eV": {"r²SCAN+rVV10": 2.12, "HSE06-D3(BJ)": 2.48}, "band_edges_from_the_vacuum_eV": {"r²SCAN+rVV10": {"highest_filled": -4.96, "lowest_empty": -2.84}, "HSE06-D3(BJ)": {"highest_filled": -5.13, "lowest_empty": -2.65}}, "dipole_e_Å": 0.01}, {"state": "the arriving gas", "is": "a molecule of GeSiH₆", "lengths_Å": {"H90–Si86": 3.24, "Ge85–Si86": 2.36, "Ge85–H90": 1.52}, "stiff_vibrations_per_cm": [2136, 2145, 2146, 2218, 2227, 2227], "bonded_neighbours_Å": {"Ge85": "H90 1.52, H91 1.52, H92 1.52, Si86 2.36", "Si86": "H89 1.48, H87 1.48, H88 1.48, Ge85 2.36", "H90": "Ge85 1.52"}, "loewdin_charges_e": {"Ge85": 0.24, "Si86": 0.43, "H90": -0.03, "mean of all atoms": 0.05}, "homo_lumo_gap_eV": {"r²SCAN+rVV10": 7.11, "HSE06-D3(BJ)": 7.27}}, {"state": "the path's start", "is": "a minimum", "energy_eV": -0.24, "lengths_Å": {"Ge85–Ge8": 4.42, "Ge85–H83": 3.41, "H90–Si86": 3.23, "Ge85–Si86": 2.36, "Ge85–H90": 1.53, "Ge8–H83": 1.54}, "bonded_neighbours_Å": {"Ge8": "H83 1.54, Ge4 2.43, Ge20 2.43, Ge5 2.43", "H83": "Ge8 1.54", "Ge85": "H91 1.52, H90 1.53, H92 1.53, Si86 2.36", "Si86": "H87 1.48, H88 1.48, H89 1.48, Ge85 2.36", "H90": "Ge85 1.53"}, "loewdin_charges_e": {"Ge8": 0.09, "H83": -0.03, "Ge85": 0.23, "Si86": 0.42, "H90": -0.03, "mean of all atoms": 0.03}, "gap_eV": {"r²SCAN+rVV10": 2.12, "HSE06-D3(BJ)": 2.48}, "dipole_e_Å": 0.01}, {"state": "saddle 1", "is": "a saddle", "energy_eV": 1.22, "lengths_Å": {"Ge85–Ge8": 3.76, "Ge85–H83": 2.79, "H90–Si86": 1.74, "Ge85–Si86": 2.42, "Ge85–H90": 1.74, "Ge8–H83": 1.55}, "angles_deg": {"Si86–Ge85–Ge8": 128, "H90–Ge85–Ge8": 162, "H83–Ge8–Ge85": 41, "Si86–Ge85–H83": 145, "H90–Ge85–H83": 169, "Ge8–H83–Ge85": 117, "Ge85–Si86–H90": 46, "Ge85–H90–Si86": 88}, "imaginary_wavenumber_per_cm": 316, "bonded_neighbours_Å": {"Ge8": "H83 1.55, Ge4 2.43, Ge20 2.44, Ge5 2.44", "H83": "Ge8 1.55", "Ge85": "H91 1.54, H92 1.54, H90 1.74, Si86 2.42", "Si86": "H88 1.48, H89 1.49, H87 1.49, H90 1.74, Ge85 2.42", "H90": "Ge85 1.74, Si86 1.74"}, "loewdin_charges_e": {"Ge8": 0.1, "H83": -0.04, "Ge85": 0.03, "Si86": 0.58, "H90": 0.03, "mean of all atoms": 0.03}, "gap_eV": {"r²SCAN+rVV10": 2.12, "HSE06-D3(BJ)": 2.48}, "dipole_e_Å": -0.01}, {"state": "intermediate 1", "is": "a minimum", "energy_eV": 0.88, "lengths_Å": {"Ge85–Ge8": 2.99, "Ge85–H83": 1.73, "H90–Si86": 1.49, "Ge85–Si86": 3.45, "Ge85–H90": 2.63, "Ge8–H83": 1.69}}, {"state": "intermediate 2", "is": "a minimum", "energy_eV": 0.84, "lengths_Å": {"Ge85–Ge8": 2.93, "Ge85–H83": 1.69, "H90–Si86": 1.48, "Ge85–Si86": 5.59, "Ge85–H90": 5.61, "Ge8–H83": 1.73}}, {"state": "saddle 2", "is": "a saddle", "energy_eV": 0.9, "lengths_Å": {"Ge85–Ge8": 2.74, "Ge85–H83": 1.56, "H90–Si86": 1.48, "Ge85–Si86": 5.78, "Ge85–H90": 5.74, "Ge8–H83": 2.2}, "angles_deg": {"Si86–Ge85–Ge8": 88, "H90–Ge85–Ge8": 100, "H83–Ge8–Ge85": 35, "Si86–Ge85–H83": 86, "H90–Ge85–H83": 100, "Ge8–H83–Ge85": 92, "Ge85–Si86–H90": 81, "Ge85–H90–Si86": 84}, "imaginary_wavenumber_per_cm": 379, "bonded_neighbours_Å": {"Ge8": "Ge4 2.43, Ge5 2.44, Ge20 2.46, Ge85 2.74", "H83": "Ge85 1.56", "Ge85": "H91 1.55, H92 1.55, H83 1.56, Ge8 2.74", "Si86": "H90 1.48, H89 1.48, H87 1.48, H88 1.48", "H90": "Si86 1.48"}, "loewdin_charges_e": {"Ge8": 0.16, "H83": -0.02, "Ge85": 0.07, "Si86": 0.54, "H90": -0.07, "mean of all atoms": 0.03}, "gap_eV": {"r²SCAN+rVV10": 1.88, "HSE06-D3(BJ)": 2.25}, "dipole_e_Å": -0.04}, {"state": "the path's end", "is": "a minimum", "energy_eV": -0.5, "lengths_Å": {"Ge85–Ge8": 2.43, "Ge85–H83": 1.52, "H90–Si86": 1.48, "Ge85–Si86": 5.6, "Ge85–H90": 5.47, "Ge8–H83": 3.37}, "bonded_neighbours_Å": {"Ge8": "Ge85 2.43, Ge4 2.44, Ge5 2.44, Ge20 2.45", "H83": "Ge85 1.52", "Ge85": "H83 1.52, H91 1.53, H92 1.53, Ge8 2.43", "Si86": "H87 1.48, H89 1.48, H90 1.48, H88 1.48", "H90": "Si86 1.48"}, "loewdin_charges_e": {"Ge8": 0.0, "H83": -0.04, "Ge85": 0.27, "Si86": 0.54, "H90": -0.07, "mean of all atoms": 0.03}, "gap_eV": {"r²SCAN+rVV10": 2.11, "HSE06-D3(BJ)": 2.46}, "dipole_e_Å": 0.0}, {"state": "the surface after the step", "is": "a minimum", "lengths_Å": {"Ge85–Ge8": 2.43, "Ge85–H83": 1.52, "Ge8–H83": 3.37}, "stiff_vibrations_per_cm": [2034, 2037, 2111, 2125, 2152], "bonded_neighbours_Å": {"Ge8": "Ge85 2.43, Ge4 2.44, Ge5 2.44, Ge20 2.44", "H83": "Ge85 1.52", "Ge85": "H83 1.52, H91 1.53, H92 1.53, Ge8 2.43"}, "loewdin_charges_e": {"Ge8": 0.0, "H83": -0.04, "Ge85": 0.27, "mean of all atoms": 0.03}, "gap_eV": {"r²SCAN+rVV10": 2.11, "HSE06-D3(BJ)": 2.46}, "band_edges_from_the_vacuum_eV": {"r²SCAN+rVV10": {"highest_filled": -4.97, "lowest_empty": -2.86}, "HSE06-D3(BJ)": {"highest_filled": -5.14, "lowest_empty": -2.68}}, "dipole_e_Å": 0.0}, {"state": "the leaving gas", "is": "a molecule of SiH₄", "lengths_Å": {"H90–Si86": 1.48}, "stiff_vibrations_per_cm": [2238, 2242, 2242, 2243], "bonded_neighbours_Å": {"Si86": "H90 1.48, H88 1.48, H87 1.48, H89 1.48", "H90": "Si86 1.48"}, "loewdin_charges_e": {"Si86": 0.56, "H90": -0.08, "mean of all atoms": 0.05}, "homo_lumo_gap_eV": {"r²SCAN+rVV10": 8.81, "HSE06-D3(BJ)": 9.02}}]}, "structures": {"about": "Positions in Å of the reacting groups and the atoms that hold them, with the vacuum along +z. The slab is periodic in its plane, so two bonded atoms may be printed a cell apart. The minima and saddles are r²SCAN+rVV10's.", "the path's start": "Ge4 2.00 4.26 15.19; Ge5 5.99 4.26 15.20; Ge8 3.99 5.65 15.19; Ge20 4.00 7.07 13.21; H83 3.97 6.56 16.43; Ge85 5.90 5.92 19.17; Si86 7.95 4.75 19.22; H87 8.10 3.90 18.02; H88 9.09 5.70 19.28; H89 8.00 3.88 20.42; H90 5.60 6.53 20.53; H91 5.94 7.05 18.14; H92 4.75 4.99 18.80", "saddle 1": "Ge4 1.99 4.25 15.19; Ge5 6.00 4.27 15.22; Ge8 3.99 5.65 15.18; Ge20 4.00 7.07 13.21; H83 3.94 6.57 16.42; Ge85 5.53 5.87 18.60; Si86 7.72 5.09 19.29; H87 8.15 4.26 18.13; H88 8.46 6.38 19.34; H89 8.06 4.28 20.48; H90 6.24 5.44 20.13; H91 5.17 7.18 19.33; H92 4.40 4.90 19.00", "saddle 2": "Ge4 1.99 4.23 15.18; Ge5 6.01 4.24 15.18; Ge8 3.99 5.60 15.23; Ge20 4.00 7.07 13.26; H83 4.78 7.24 16.46; Ge85 3.92 6.79 17.69; Si86 8.51 3.58 19.14; H87 8.27 2.30 18.44; H88 8.00 4.70 18.31; H89 9.97 3.77 19.36; H90 7.81 3.58 20.44; H91 2.47 6.78 17.16; H92 4.29 5.29 17.86", "the path's end": "Ge4 2.00 4.24 15.18; Ge5 5.99 4.25 15.18; Ge8 3.99 5.65 15.23; Ge20 4.00 7.08 13.25; H83 4.17 8.20 17.43; Ge85 3.93 6.70 17.43; Si86 8.27 3.60 19.14; H87 7.88 2.36 18.42; H88 8.04 4.77 18.27; H89 9.70 3.53 19.51; H90 7.45 3.73 20.37; H91 2.56 6.43 18.05; H92 5.00 6.02 18.29"}, "run_times": ["relaxations with the learned potential PET-MAD and D3(BJ) (84 atoms): 24 s on 8 vCPUs (AMD EPYC).", "search for the step's paths with the learned potential PET-MAD and D3(BJ) (92 atoms): 5,542 s on 16 vCPUs (AMD EPYC).", "r²SCAN+rVV10 relaxation in our DFT code, with the learned potential PET-MAD choosing the steps, 5 runs (84 to 92 atoms): 75 to 341 s each on 16 vCPUs (AMD EPYC, Intel Xeon).", "r²SCAN+rVV10 single point in our DFT code, with a search for lower electronic states, 11 runs (84 to 92 atoms): 152 to 318 s each on 16 vCPUs (AMD EPYC, Intel Xeon).", "r²SCAN+rVV10 relaxation of a molecule in our DFT code, with the learned potential PET-MAD choosing the steps, 2 runs (5 to 8 atoms): 19 to 31 s each on 8 vCPUs (AMD EPYC, Intel Xeon).", "r²SCAN+rVV10 single point of a molecule in our DFT code, with a search for lower electronic states, 2 runs (5 to 8 atoms): 21 to 36 s each on 8 vCPUs (AMD EPYC, Intel Xeon).", "r²SCAN+rVV10 search for saddles and their ends in our DFT code, with the learned potential PET-MAD choosing the steps (92 atoms): 2,277 s on 16 vCPUs (Intel Xeon).", "rev-vdW-DF2 single point of a molecule in our DFT code, with a search for lower electronic states, 2 runs (5 to 8 atoms): 17 to 23 s each on 8 vCPUs (AMD EPYC 9755, Intel Xeon).", "RPBE single point of a molecule in our DFT code, with a search for lower electronic states, 2 runs (5 to 8 atoms): 8 to 13 s each on 8 vCPUs (AMD EPYC 9755, Intel Xeon).", "HSE06-D3(BJ) single point of a molecule in our DFT code, with a search for lower electronic states, 2 runs (5 to 8 atoms): 19 to 26 s each on 8 vCPUs (AMD EPYC 9755, Intel Xeon).", "ωB97M-V single point of a molecule in our DFT code, with a search for lower electronic states, 2 runs (5 to 8 atoms): 136 to 184 s each on 8 vCPUs (Intel Xeon).", "rev-vdW-DF2 single point in our DFT code, with a search for lower electronic states (84 atoms): 78 s on 16 vCPUs (AMD EPYC).", "RPBE single point in our DFT code, with a search for lower electronic states (84 atoms): 113 s on 16 vCPUs (AMD EPYC).", "HSE06-D3(BJ) single point in our DFT code, with a search for lower electronic states (84 atoms): 20 s on one H200.", "ωB97M-V single point in our DFT code, with a search for lower electronic states (84 atoms): 64 s on one H200.", "rev-vdW-DF2 single points on 5 structures in our DFT code, with a search for lower electronic states (92 atoms): 1,088 s on 16 vCPUs (Intel Xeon 6975P-C).", "RPBE single points on 5 structures in our DFT code, with a search for lower electronic states (92 atoms): 592 s on 16 vCPUs (Intel Xeon).", "HSE06-D3(BJ) single points on 5 structures in our DFT code, with a search for lower electronic states (92 atoms): 136 s on one H100.", "ωB97M-V single points on 5 structures in our DFT code, with a search for lower electronic states (92 atoms): 354 s on one H100.", "r²SCAN+rVV10 force constants by finite differences in our DFT code, 6 runs (84 to 92 atoms): 544 to 3,013 s each on 16 vCPUs (AMD EPYC, AMD EPYC 9755, Intel Xeon).", "r²SCAN+rVV10 force constants by finite differences in our DFT code, 2 runs (5 to 8 atoms): 204 to 205 s each on 8 vCPUs (Intel Xeon).", "single points of a molecule or a capped cluster in HSE06-D3(BJ), ωB97M-V, r²SCAN+rVV10, in a triple-zeta basis, in our DFT code, 8 runs (5 to 22 atoms): 4 to 43 s each on 8 vCPUs (AMD EPYC, AMD EPYC 9755, Intel Xeon).", "CCSD(T) of a molecule or a capped cluster in a triple-zeta basis, with MP2 in a quadruple-zeta one, in our DFT code, 2 runs (14 to 17 atoms): 37 to 60 s each on 16 vCPUs (AMD EPYC).", "CCSD(T) of a molecule or a capped cluster in a triple-zeta basis, with MP2 in a quadruple-zeta one, in our DFT code, 2 runs (5 to 8 atoms): 4 to 19 s each on 8 vCPUs (AMD EPYC, Intel Xeon).", "CCSD(T) of a molecule or a capped cluster in a triple-zeta basis, with MP2 in a quadruple-zeta one, in our DFT code, 4 runs (22 atoms): 70 to 428 s each on 32 vCPUs (AMD EPYC, AMD EPYC 9755, Intel Xeon)."]}